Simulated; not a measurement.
{"formula": "NbPdSi", "space_group": "Pnma", "property": "vacancy", "of": {"defect": "Pd vacancy", "charge": 0}, "method": {"name": "r²SCAN supercell, relaxed in a fixed cell", "program": "dft", "known_error": "In 25 pure metals the vacancy's energy was 0.3 eV from the measured one on average and up to 1.1 eV off; no alloy or metallic compound was checked, and of magnetic compounds only two oxides, whose O vacancies were 0.3 and 0.9 eV too high."}, "notes": ["It is in a supercell of 48 atoms that repeats every 9.9 Å.", "In the compound the chemical potential of Pd is at most its element's, and wherever it is lower, the vacancy costs less by as much."], "structure": {"cell": {"a": 6.463, "b": 3.755, "c": 7.447}, "sites": [["Nb", "4c", 0.0275, 0.25, 0.1637], ["Pd", "4c", 0.1479, 0.25, 0.5624], ["Si", "4c", 0.2692, 0.25, 0.8697]], "relaxed_in": "r²SCAN", "starting_structure": "a calculated one from the Materials Project"}, "values": {"formation_energy_with_its_atom_put_in_its_element_eV": 2.0, "the_same_with_no_atom_moved_eV": 2.39, "element_as": "fcc Pd (space group Fm-3m, ferromagnetic in r²SCAN, unlike the real metal; the moments lower that metal by about 10 meV per Pd atom)", "change_of_net_moment_muB": 0.0}, "ground_state": {"method": "r²SCAN", "program": "dft", "energy_above_hull_meV_per_atom": 0, "magnetic_order": "none"}, "notes_on_the_results": {"notes": ["Relaxing moves the nearest atoms: 4 Si by 0.07 to 0.22 Å inwards; 2 Pd by 0.01 Å inwards.", "A learned potential (PET-OMat) gave DFT its first guess, and found no other low minimum by pushing the atoms around this vacancy."]}, "run_times": {"this_property": ["The learned potential PET-OMat, relaxations of a supercell with a vacancy (47 atoms, 1 defect position): 21 s on 16 vCPUs (AMD EPYC).", "r²SCAN relaxation in a fixed cell, 2 runs (3×3×3 k-mesh): 34 s (48 atoms, 4 steps) and 39 s (47 atoms, 6 steps) on 16 vCPUs (AMD EPYC).", "r²SCAN single point, 5 runs: from 13 s (12 atoms, 864 k-points) to 2.1 min (47 atoms, 6×6×6 k-mesh) on 16 vCPUs (AMD EPYC), summing to 4.5 min.", "r²SCAN single point (12 atoms, 108 k-points): 13 s on 4 vCPUs (AMD EPYC).", "Together these used 97 vCPU-minutes.", "Its runs, timed or not, include those on the perfect crystal, but not any shared ones behind its element's energy."]}}